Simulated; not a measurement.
{"step": "cyclo[CCCHCH(O)CHCH]* → cyclo[CCCCHCH(O)CH]* + H*", "face": "Mo(110)", "about": "Part of a network of reactions for the thermal atomic layer deposition of Mo on itself. The slab was cut from the crystal at rev-vdW-DF2's lattice (a = 3.149 Å), and is 6.7 Å thick, with its lowest 50% of atoms held. In rev-vdW-DF2's tests of this slab with Cl, CO and an adatom, a finer k-mesh than the energies' moved an energy of adsorption by up to 0.03 eV (1.5%), a wider cell (where the site was the same) by 0.02 eV (0.8%), and more held layers by 0.02 eV (0.9%), where the percentages are of those energies' mean size. ", "method": "Plane-wave PAW DFT in our DFT code. rev-vdW-DF2 made the structures and vibrations, from starts that learned potentials proposed, and r²SCAN+rVV10, optB88-vdW and RPBE are single points on those structures. optB88-vdW is close kin to rev-vdW-DF2, so their agreement shows little, and RPBE has no dispersion, so it binds large fragments too weakly. A star marks what is adsorbed. Each fragment is alone in its cell on a clean face, where a film that grows is crowded and rough. Energies are electronic, with no zero-point energy unless they say so. The slab is Mo64, with its lowest 32 atoms held, in a cell of 1.12 nm² by 22.5 Å, with a dipole correction. Its k-mesh is 2×2 shifted for structures and 3×3 for energies, which are extrapolated from a Gaussian smearing of 0.2 eV. Each energy had a search for lower electronic states. rev-vdW-DF2's also tested for a magnet, and the other methods have spin only where it found one. Wavenumbers are with the slab held still, so by the reduced mass the stretch of a bond to one of its atoms is too low, by up to about half where that atom is much the lighter. Reactants and products are each at their lowest found, and apart, from runs that aren't among those timed here. Atoms count as bonded within 1.22 times the sum of their covalent radii plus 0.1 Å, and hollows of different stacking aren't told apart.", "search": "The learned potential PET-MAD began 18 scans and 40 guesses with the bonds half made, and refined the lowest, which it also tried at 24 other places. Another learned potential climbed from 32 copies of the lowest tops. DFT tried 3 of the lowest paths, and a lower one may exist. Moves between sites and conformers are taken to be faster than the step. One calculator jumped between all these structures, which is the likely cause of any warning on its trajectory's energy.", "known_errors": ["Against 15 barriers of small molecules on Ru, Rh, Ir and NiAl, derived from measurements (three are those of functionals that match molecular beams, one of them RPBE), the mean absolute error was 0.41 eV (46% of the mean size) in rev-vdW-DF2, 0.50 (55%) in r²SCAN+rVV10, 0.35 (39%) in optB88-vdW and 0.16 (18%) in RPBE. On average rev-vdW-DF2 put the 7 from the gas 0.56 eV (77%) too low, the 5 splittings on the surface 0.29 eV (31%) too low and the 3 recombinations 0.28 eV (22%) too high. In rev-vdW-DF2, 29 differences between them of over 0.2 eV (0.87 on average) were 58% off, and 86% had the right sign. So rev-vdW-DF2 missed our pass mark (0.2 eV and 25%, with differences under 50% off and 85% right in sign). RPBE met it. Trends between faces are barely tested. No measured case had a halogen, a precursor or a large ligand, or was on Mo or a silicide.", "A random 162 steps were searched again on PET-MAD alone, about three times as hard and from another seed. In rev-vdW-DF2 its top was over 0.1 eV lower (about 14% of a typical barrier) in 24, and that much higher in 11. Only 10 of the lower ones were converged saddles that lead to the products, and those were at most 0.5 eV lower.", "As a test of the program alone, VASP made r²SCAN+rVV10 single points on the same structures for 1099 steps of smaller fragments without spin. Its barriers differed from our DFT code's by a mean 0.004 eV (0.6% of their mean size), and by at most 0.03."], "outcome": "The top is a saddle that was converged on DFT's forces, with a negative curvature along its mode. DFT relaxations from its two sides gave the structures before and after it. Those could stop at 0.05 eV/Å, so either may be a shelf and no true minimum.", "top_above_the_reactants_eV": {"rev-vdW-DF2": 1.34, "r²SCAN+rVV10": 1.35, "optB88-vdW": 1.47, "RPBE": 1.49, "range": "0.15 eV, 11% of their mean size (0.13 eV without RPBE)"}, "reaction_energy_eV": {"rev-vdW-DF2": 0.26, "r²SCAN+rVV10": 0.2, "optB88-vdW": 0.36, "RPBE": 0.39, "range": "0.19 eV, 63% of their mean size (0.16 eV without RPBE)", "signs": "agree"}, "rates": {"about": "By transition-state theory, at kT/h over the highest in free energy of the top and the two sides, with no tunnelling, diffusion or count of equivalent paths. Where two fragments meet, a constant is per site, and is to be multiplied by both coverages. The adsorbate's atoms vibrate harmonically on a rigid slab, with imaginary modes and those under 50 cm⁻¹ raised to that, which understates the entropy of what is loosely bound.", "°C": [200, 300, 400], "forward": {"rev-vdW-DF2_zero_point_change_to_the_top_eV": -0.21, "rev-vdW-DF2_prefactor_over_the_top_at_300_°C_per_s": "1.3e+13", "log10_rate_constant_per_s": {"rev-vdW-DF2": [1.0, 3.2, 4.7], "r²SCAN+rVV10": [0.9, 3.1, 4.6], "optB88-vdW": [-0.4, 2.0, 3.7], "RPBE": [-0.6, 1.9, 3.6], "range": [1.6, 1.3, 1.1], "range_without_RPBE": [1.4, 1.2, 1.0]}}, "backward": {"rev-vdW-DF2_zero_point_change_to_the_top_eV": -0.05, "rev-vdW-DF2_prefactor_over_the_top_at_300_°C_per_s": "1.3e+13", "log10_rate_constant_per_s": {"rev-vdW-DF2": [2.1, 4.1, 5.5], "r²SCAN+rVV10": [1.3, 3.4, 4.9], "optB88-vdW": [1.7, 3.8, 5.2], "RPBE": [1.9, 3.9, 5.3], "range": [0.8, 0.7, 0.6], "range_without_RPBE": [0.8, 0.7, 0.6]}}}, "in_rev-vdW-DF2": {"apart": {"cyclo[CCCHCH(O)CHCH]*": "O to 2 Mo; C to 1 Mo (×3); C to 3 Mo (×2)", "H*": "H to 3 Mo", "cyclo[CCCCHCH(O)CH]*": "O to 2 Mo; C to 1 Mo (×2); C to 3 Mo (×3)"}, "along_the_path": {"before": {"eV_against_the_top_on_the_structures_mesh": -0.7, "parting_C8–H9_Å": 1.09, "bonded": "O to 2 Mo; C to 1 Mo (×2); C to 3 Mo (×2); C to 2 Mo"}, "top": {"eV_against_the_top_on_the_structures_mesh": 0.0, "parting_C8–H9_Å": 1.46, "bonded": "O to 2 Mo; C to 2 Mo; C to 3 Mo (×3); H to 1 Mo; C to 1 Mo"}, "after": {"eV_against_the_top_on_the_structures_mesh": -0.94, "parting_C8–H9_Å": 2.93, "bonded": "O to 2 Mo; C to 2 Mo; C to 3 Mo (×3); H to 3 Mo; C to 1 Mo"}}, "at_the_top": {"bonds_to_the_slab_Å": {"O1–Mo(s)": [2.11, 2.19], "C4–Mo(s)": [2.35, 2.67], "C6–Mo(s)": [2.2, 2.24, 2.5], "C7–Mo(s)": [2.19, 2.2, 2.26], "C8–Mo(s)": [2.21, 2.31, 2.43], "H9–Mo(s)": [1.92], "C10–Mo(s)": [2.33]}, "own_bonds_Å": {"O1–C2": 1.49, "C2–C4": 1.53, "C4–C6": 1.45, "C6–C7": 1.45, "C7–C8": 1.44, "C2–C10": 1.53, "C8–C10": 1.45}, "bader_charge_e": -2.52, "bader_charges_e": {"O1": -1.04, "C2": 0.42, "C4": -0.24, "C6": -0.44, "C7": -0.54, "C8": -0.46, "C10": -0.2}, "work_function_eV": {"clean": 4.84, "with_it": 4.44}, "d_band_centre_of_the_bonded_atoms_when_clean_eV": -0.21, "largest_move_of_a_slab_atom_Å": 0.17, "wavenumbers_cm-1": "1034i 159 172 222 292 326 371 379 457 470 497 519 583 593 631 720 761 806 814 864 888 964 1063 1163 1174 1220 1223 1286 1296 1331 2913 2946 2972", "structure_Å": "O1 0.00 0.00 1.74; C2 0.15 1.28 2.48; H3 0.14 1.00 3.55; C4 1.53 1.75 2.01; H5 2.32 1.04 2.28; C6 1.96 3.08 1.62; C7 0.86 4.02 1.46; C8 -0.48 3.53 1.60; H9 -1.64 4.40 1.40; C10 -0.96 2.28 2.16; H11 -1.79 2.31 2.88; Mo(s) -1.31 -0.01 0.09; Mo(s) 1.46 -0.14 0.12; Mo(s) 0.70 2.46 -0.07; Mo(s) 3.45 2.51 0.05; Mo(s) 2.36 5.03 0.11; Mo(s) -0.43 5.16 0.11; Mo(s) -2.10 2.47 0.13"}}, "run_times": ["a search for a fragment's poses with the learned potential PET-MAD (75 atoms): 420 s on 16 vCPUs (AMD EPYC).", "a search for a step's saddles with the learned potential PET-MAD (75 atoms): 410 s on 16 vCPUs (AMD EPYC).", "rev-vdW-DF2 search for a saddle and its ends in our DFT code, with the learned potential PET-MAD choosing the steps (75 atoms): 1,153 s on 16 vCPUs (AMD EPYC).", "rev-vdW-DF2 relaxation of a slab in our DFT code (64 atoms): 29 s on 16 vCPUs (AMD EPYC).", "rev-vdW-DF2 single point on a slab in our DFT code, with a search for lower electronic states, 3 runs (64 to 75 atoms): 19 to 418 s each on 16 vCPUs (AMD EPYC).", "r²SCAN+rVV10 single point on a slab in our DFT code, with a search for lower electronic states, 2 runs (64 to 75 atoms): 123 to 197 s each on 16 vCPUs (AMD EPYC).", "optB88-vdW single point on a slab in our DFT code, with a search for lower electronic states, 2 runs (64 to 75 atoms): 37 to 55 s each on 16 vCPUs (AMD EPYC).", "RPBE single point on a slab in our DFT code, with a search for lower electronic states, 2 runs (64 to 75 atoms): 32 to 45 s each on 16 vCPUs (AMD EPYC).", "searches for saddles and their ends with a learned potential, and not DFT (75 atoms): 18 s on one shared H100.", "rev-vdW-DF2 force constants of an adsorbate by finite differences in our DFT code, 2 runs (75 atoms): 551 to 675 s each on 16 vCPUs (AMD EPYC, Intel Xeon)."]}